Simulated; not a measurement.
{"formula": "SrB2O4", "space_group": "Pbcn", "property": "surface energy and band edges", "of": {"face": "(0 0 1)", "termination": "O, with B at 0.21 Å beneath it as cut"}, "method": {"name": "r²SCAN on a slab, with HSE06 for the band edges that are marked so", "program": "dft", "known_error": "In our tests on ten faces, ionisation energies were on average 0.4 eV off in HSE06 and 0.8 in r²SCAN, and up to 1.1 and 1.7 too low (MgO), and seven faces' affinities 0.3 and 0.4 eV off on average, and up to 0.9 and 1.2; the surface energy is untested."}, "notes": ["The band edges are the crystal's own, and leave out the face's states in the gap.", "The cut breaks 7.7 Sr–O (2.52 Å) bonds per nm², for the two new faces together.", "The slab is bare and stoichiometric. A learned potential (PET-OMat) chose its cut and starting positions, from which r²SCAN relaxed it, with its middle held. A reconstruction may have been missed.", "The remaining notes are on the crystal's structure and ground state.", "A real form can lie above another if it is made at high pressure or temperature. DFT can also misrank two forms, as r²SCAN puts rutile above anatase, and hcp Co above bcc.", "The gap in r²SCAN is typically 20 to 30% too narrow, by our tests."], "caution": "Some of these results are doubtful; see the notes after them.", "values": {"surface_energy_J_per_m2": 0.38, "ionisation_energy_eV": 6.38, "electron_affinity_eV": 0.75, "ionisation_energy_hse06_eV": 7.26, "electron_affinity_hse06_eV": 0.42, "gap_at_face_eV": 5.22, "filled_surface_states_above_valence_top_eV": 0.22, "empty_surface_states_below_conduction_bottom_eV": 0.2, "tensile_surface_stress_averaged_over_directions_N_per_m": 0.4, "outer_atoms_move_out_from_slab_middle_A": {"O": -0.23}}, "structure": {"cell": {"a": 12.033, "b": 4.343, "c": 6.583}, "sites": [["Sr", "4c", 0, 0.2382, 0.25], ["B", "8d", 0.1943, 0.3305, 0.6262], ["O", "8d", 0.091, 0.2364, 0.5944], ["O", "8d", 0.2112, 0.3503, 0.1471]], "relaxed_in": "r²SCAN", "starting_structure": "a measured one from the Crystallography Open Database", "slab": {"atoms": 84, "thickness_A": 19.7, "surface_cell": {"a": 4.34, "b": 12.03, "gamma": 90.0}}}, "ground_state": {"method": "r²SCAN", "program": "dft", "energy_above_hull_meV_per_atom": 7, "magnetic_order": "none"}, "notes_on_the_results": {"notes": ["The lowest of the face's empty states lies only 0.95 eV under the vacuum level, and so may reach well outside the face.", "The remaining notes are on the crystal's structure and ground state.", "The crystal lies 7 meV per atom above another structure of this formula, one built by analogy with a form of SrB₂S₄, in space group P2_1/c."]}, "run_times": {"this_property": ["The learned potential PET-OMat, first guess at the structure, which DFT may not use (28 atoms): 9 s on 4 vCPUs (AMD EPYC).", "The learned potential PET-OMat, screening and relaxations of candidate slabs, 4 runs: from 2.4 min (at most 128 atoms, 1 face) to 11 min (at most 128 atoms, 13 faces) on 16 vCPUs, summing to 23 min.", "r²SCAN relaxation in a fixed cell (56 atoms, 8 k-points, cell with vacuum, 6 steps): 80 s on 4 vCPUs (Intel Xeon 6975P-C).", "r²SCAN relaxation in a fixed cell, 5 runs (cell with vacuum): from 35 s (84 atoms, 6 k-points, 6 steps) to 99 s (168 atoms, 4 k-points, 6 steps) on 16 vCPUs (AMD EPYC), summing to 5.0 min.", "r²SCAN single point, 6 runs: from 17 s (28 atoms, 40 k-points) to 69 s (84 atoms, 2 k-points, cell with vacuum) on 4 vCPUs, summing to 3.2 min.", "r²SCAN single point, 6 runs (cell with vacuum): from 20 s (112 atoms, 3 k-points) to 74 s (140 atoms, 8 k-points) on 16 vCPUs (AMD EPYC), summing to 4.3 min.", "r²SCAN single point with band energies, 3 runs (cell with vacuum): from 64 s (84 atoms, 10 k-points, bands at 21 k-points) to 2.9 min (168 atoms, 5 k-points, bands at 16 k-points) on 16 vCPUs (AMD EPYC), summing to 6.0 min.", "r²SCAN single point with band energies, 2 runs (28 atoms, 30 k-points, bands at 1 k-point): 14 to 15 s each on 4 vCPUs (AMD EPYC).", "HSE06 single point with band energies (28 atoms, 30 k-points, bands at 1 k-point): 21 s on 16 vCPUs (AMD EPYC).", "HSE06 single point, 2 runs (cell with vacuum): 6.0 min (56 atoms, 3 k-points) and 12 min (84 atoms, 2 k-points) on 16 vCPUs (AMD EPYC).", "HSE06 single point (112 atoms, 3 k-points, cell with vacuum): 49 min on 32 vCPUs (AMD EPYC).", "Together these used 42 vCPU-hours.", "These runs were for 3 cuts of its faces together."]}}